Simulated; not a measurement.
{"formula": "Rb2Be2Si2O7", "space_group": "Pnn2", "property": "dielectric response", "method": {"name": "r²SCAN perturbation theory, at 0 K", "program": "dft", "known_error": "In our tests against measurements, in r²SCAN, electronic permittivities of main-group and closed-shell compounds were typically 4% too high (65 crystals), and static ones under 20 were 4% off (85, mostly measured at room temperature)."}, "notes": ["The indices and the reflectance, at normal incidence, hold well below the gap and above the vibrations, and the polarisability is by Clausius and Mossotti's relation. A single permittivity is a mean over directions, and the single index and the reflectance follow from the mean electronic permittivity. The principal indices are listed lowest first, and the birefringence is their spread.", "Tensors have x along a and y in the plane of a and b, and a Born tensor is that of the atom at its site's listed position, with a row for each direction of the field. An element's sites are numbered in the structure's order.", "The listed frequencies are harmonic, at Γ and transverse, with each degenerate set given once. Stability away from Γ wasn't calculated.", "The static permittivity is for a cell that keeps its shape, so it leaves out any part from a piezoelectric strain.", "The remaining notes are on the crystal's structure and ground state.", "The gap in r²SCAN is typically 20 to 30% too narrow, by our tests."], "values": {"static_permittivity": 5.86, "electronic_permittivity": 2.4, "ionic_permittivity": 3.46, "refractive_index": 1.55, "principal_refractive_indices": [1.538, 1.554, 1.555], "birefringence": 0.016, "reflectance_below_the_gap": 0.046, "electronic_polarisability_Å3_per_formula_unit": 14.5, "static_permittivity_tensor": [[5.63, 0, 0], [0, 6.38, 0], [0, 0, 5.59]], "electronic_permittivity_tensor": [[2.42, 0, 0], [0, 2.37, 0], [0, 0, 2.42]], "born_charges_e": [{"site": "Rb1", "mean": 1.22, "tensor": [[1.15, -0.01, 0], [-0.01, 1.37, 0], [0, 0, 1.14]]}, {"site": "Rb2", "mean": 1.22, "tensor": [[1.19, -0.01, 0], [-0.01, 1.31, 0], [0, 0, 1.15]]}, {"site": "Be", "mean": 1.74, "tensor": [[2.22, -0.01, 0.11], [-0.04, 0.81, 0.16], [-0.12, -0.04, 2.2]]}, {"site": "Si", "mean": 3.13, "tensor": [[3.13, 0, -0.08], [0.01, 3.13, -0.03], [0.1, 0, 3.14]]}, {"site": "O1", "mean": -1.83, "tensor": [[-1.2, -0.01, 0], [-0.02, -3.11, 0], [0, 0, -1.19]]}, {"site": "O2", "mean": -1.72, "tensor": [[-1.38, -0.06, -0.05], [-0.07, -1.25, -0.37], [-0.03, -0.22, -2.53]]}, {"site": "O3", "mean": -1.73, "tensor": [[-2.29, -0.18, -0.51], [-0.28, -1.24, -0.1], [-0.49, -0.04, -1.65]]}, {"site": "O4", "mean": -1.73, "tensor": [[-2.24, -0.11, 0.52], [-0.21, -1.24, 0.24], [0.54, 0.16, -1.72]]}], "infrared_active_frequencies_cm-1": [27, 44, 51, 58, 65, 66, 71, 76, 91, 93, 98, 102, 108, 110, 111, 118, 128, 223, 241, 252, 263, 275, 304, 315, 319, 367, 376, 392, 408, 427, 469, 474, 479, 485, 490, 498, 520, 547, 559, 683, 768, 878, 881, 885, 889, 897, 1004, 1016, 1032, 1052, 1052, 1052, 1055, 1055, 1080, 1086, 1153], "permittivity_that_each_adds": [0.01, 0.0, 0.02, 0.16, 0.12, 0.0, 0.16, 0.35, 0.03, 0.2, 0.08, 0.02, 0.08, 0.0, 0.43, 0.34, 0.23, 0.0, 0.0, 0.0, 0.0, 0.0, 0.0, 0.0, 0.0, 0.01, 0.0, 0.01, 0.05, 0.02, 0.08, 0.01, 0.18, 0.07, 0.04, 0.07, 0.01, 0.1, 0.01, 0.0, 0.03, 0.02, 0.02, 0.0, 0.0, 0.0, 0.0, 0.09, 0.0, 0.0, 0.06, 0.11, 0.15, 0.1, 0.0, 0.0, 0.01], "other_optical_frequencies_cm-1": [67, 74, 80, 123, 250, 267, 296, 344, 366, 441, 505, 545, 647, 836, 897, 1052, 1112, 1167], "highest_polar_longitudinal_frequency_cm-1": 1195}, "structure": {"cell": {"a": 5.146, "b": 8.307, "c": 8.917}, "sites": [["Rb", "2a", 0, 0, 0], ["Rb", "2b", 0, 0.5, 0.0518], ["Be", "4c", 0.0026, 0.257, 0.6869], ["Si", "4c", 0.0022, 0.1976, 0.3561], ["O", "2a", 0, 0, 0.3665], ["O", "4c", 0.0765, 0.2634, 0.5208], ["O", "4c", 0.215, 0.2461, 0.8064], ["O", "4c", 0.2166, 0.2499, 0.2334]], "relaxed_in": "r²SCAN", "starting_structure": "a calculated one from the Materials Project"}, "ground_state": {"method": "r²SCAN", "program": "dft", "energy_above_hull_meV_per_atom": 2, "magnetic_order": "none"}, "notes_on_the_results": {"notes": ["Of the 3.46 that the ions add to the mean permittivity, 0.43 comes from the vibration at 111 cm⁻¹ (kinetic energy 44% Rb, 36% O and 15% Si), 0.35 from that at 76 cm⁻¹ (64% Rb and 26% O) and 0.34 from that at 118 cm⁻¹ (57% Rb, 29% O and 11% Si). The lowest vibration that adds 0.1 or more is at 58 cm⁻¹ (52% Rb and 35% O), and adds 0.16. The polar vibrations' mean frequency, weighted by what each adds and taken over inverse squares, is 110 cm⁻¹. That leaves out those under 58 cm⁻¹, which together add only 0.02.", "The lowest optical vibration's kinetic energy is 56% O and 34% Rb, and the highest one's 54% O and 44% Be."]}, "run_times": {"this_property": ["r²SCAN DFPT Γ-point phonons, permittivity and Born charges with their ground state (26 atoms, 24 k-points, further k-points of its own for the field's response): 57 s on 16 vCPUs (AMD EPYC)."]}}